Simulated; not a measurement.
{"material": "amorphous Si₅₄H₃₄N₁₂ at 2.168 g/cm³", "nominal_atomic_percent": {"H": 34.0, "N": 12.0, "Si": 54.0}, "how_its_cells_were_made": "Learned potentials (NEPs) cooled 6 melts of about 130 atoms (starting temperature 2600 to 3000 K) at 6 to 23 K/ps, at the stated density. Of several coolings of each, the amorphous one of lowest energy was annealed by the learned potential PET-MAD. The amorphous ones were 5 from NEP89 and 1 from the NEP fitted to PBEsol. VASP, in r²SCAN+rVV10 without spin, then relaxed each glass's atoms at 0 K. Springs hindered gas molecules from forming while it was hot. The density is an input. So fast a quench leaves far more dangling bonds than a real film has, and the composition may really crystallise or unmix.", "cell": "Number 6 of 6. One cell's values scatter about the glass's.", "atoms_in_the_cell": {"H": 44, "N": 16, "Si": 70}, "structure": {"method": "A learned potential's quench, last relaxed in r²SCAN+rVV10 by our DFT code.", "cubic_cell_side_angstrom": 11.961, "positions_angstrom": {"H": [[10.52, 7.29, 4.64], [10.41, 11.42, 8.65], [0.86, 1.68, 8.62], [9.88, 5.23, 5.97], [10.9, 2.49, 7.41], [5.41, 8.88, 5.07], [9.11, 5.03, 1.48], [1.09, 7.87, 6.16], [9.05, 11.89, 4.47], [10.86, 1.18, 9.91], [8.06, 4.88, 11.33], [8.98, 7.69, 5.82], [11.75, 7.58, 0.6], [1.54, 11.54, 7.54], [7.81, 5.88, 6.9], [10.97, 10.41, 9.93], [0.62, 1.23, 6.37], [4.9, 9.65, 2.6], [10.17, 2.48, 4.69], [9.31, 9.79, 11.45], [1.07, 3.45, 7.19], [1.28, 8.3, 0.88], [11.46, 0.04, 4.98], [11.9, 0.23, 11.92], [11.13, 9.68, 5.36], [9.83, 0.92, 5.85], [2.76, 0.98, 8.4], [10.77, 7.73, 2.37], [0.8, 9.38, 11.14], [8.66, 11.02, 9.71], [0.55, 8.22, 3.98], [1.69, 2.08, 11.68], [10.97, 10.46, 6.82], [11.13, 4.49, 7.88], [5.27, 4.04, 3.26], [0.34, 5.53, 5.99], [11.06, 9.82, 1.45], [1.55, 0.19, 0.91], [0.84, 11.63, 9.85], [0.26, 3.23, 10.16], [1.56, 10.33, 6.21], [6.6, 8.0, 6.97], [0.94, 5.42, 8.85], [9.23, 3.33, 2.62]], "N": [[10.97, 7.08, 7.55], [8.57, 1.51, 7.96], [8.97, 6.03, 9.25], [9.01, 8.8, 8.21], [7.32, 3.86, 8.52], [10.88, 9.52, 6.34], [8.36, 6.91, 3.11], [10.67, 5.44, 11.49], [9.09, 7.44, 0.47], [10.81, 7.91, 10.19], [7.96, 10.08, 5.92], [9.63, 3.34, 10.0], [9.55, 9.55, 3.63], [10.97, 11.87, 7.93], [0.87, 9.06, 8.5], [7.04, 10.83, 3.21]], "Si": [[11.45, 5.01, 3.1], [8.25, 2.6, 9.28], [11.07, 5.51, 6.82], [3.92, 0.24, 8.98], [2.0, 8.56, 3.79], [6.52, 3.07, 1.07], [11.48, 3.02, 4.24], [11.01, 2.49, 10.58], [7.9, 9.97, 8.96], [4.83, 5.68, 11.01], [8.3, 6.26, 1.47], [2.75, 2.82, 3.14], [9.4, 0.36, 1.63], [4.46, 10.71, 7.28], [4.27, 2.47, 1.45], [3.69, 3.9, 10.05], [3.61, 7.1, 8.17], [6.16, 5.4, 0.93], [10.11, 1.25, 7.25], [2.31, 9.05, 1.6], [3.18, 6.56, 3.96], [4.61, 8.69, 1.48], [5.74, 6.77, 9.22], [6.69, 8.6, 10.32], [6.85, 10.87, 7.1], [11.88, 9.25, 9.97], [7.23, 1.25, 6.81], [2.32, 5.61, 9.36], [8.26, 2.2, 2.54], [6.8, 1.84, 11.01], [6.25, 4.12, 4.4], [2.68, 9.21, 8.59], [8.26, 8.92, 0.1], [2.61, 11.15, 0.74], [0.63, 1.7, 2.68], [9.87, 7.42, 8.84], [10.63, 10.59, 2.65], [5.73, 0.04, 3.59], [5.13, 9.79, 11.38], [2.67, 3.18, 11.92], [4.54, 0.23, 1.56], [1.09, 2.58, 5.99], [9.33, 4.93, 10.55], [5.0, 2.1, 9.6], [0.36, 11.64, 3.81], [9.8, 7.82, 3.45], [2.82, 6.93, 11.25], [3.31, 2.23, 5.32], [5.96, 7.63, 5.67], [9.12, 8.96, 6.52], [0.64, 0.23, 8.49], [4.71, 4.02, 6.12], [7.06, 1.9, 4.48], [6.21, 11.74, 0.02], [8.34, 10.6, 4.31], [6.95, 6.42, 4.01], [11.67, 4.77, 0.81], [2.14, 10.59, 4.86], [7.53, 5.56, 8.33], [11.27, 1.37, 0.69], [1.83, 4.97, 2.99], [4.04, 11.87, 5.28], [5.97, 2.99, 7.75], [1.91, 5.29, 0.66], [4.1, 6.28, 6.07], [0.1, 8.33, 7.14], [5.09, 6.64, 2.56], [10.64, 7.16, 11.71], [7.64, 10.75, 1.51], [3.19, 10.58, 10.46]]}}, "density": {"method": "It's an input.", "g_per_cm3": 2.17}, "pressure": {"method": "The static pressure at that density, in r²SCAN+rVV10 by our DFT code.", "known_error": "It was within 1.5 GPa of VASP's in 19 films. It depends on the quench, and isn't a prediction of a deposited film's stress.", "gpa": 3.4}, "thermal_conductivity": {"method": "Calculated by the harmonic theory of Allen and Feldman, in r²SCAN+rVV10 without spin, by our plane-wave PAW DFT code. That relaxed the cell's atoms again at its volume, to 0.003 eV/Å, and found its force constants by perturbation theory, at 500 eV and the k-point (¼, ¼, ¼). They were interpolated to 4×4×4 wavevectors, with the long-ranged forces of the Born charges. A mode's diffusivity sums its couplings to the others by the heat flux, and we gave that sum's delta function a Gaussian's standard deviation of 1.3 meV, which is four spacings of the lower half of the modes. The modes have Bose–Einstein statistics, and the structure is frozen at every temperature. Anharmonicity, the long free paths of sound waves, any electrons' heat and a film's interfaces are left out.", "known_error": "It failed its check, and can read far too low. For 17 films of silicon nitride, silicon and carbon at room temperature, it gave a median 0.7 of the measured value, and 0.4 to 1.0 for eight in ten. It told them apart no better than one constant does. Hydrogenated silicon came out at a third of the measured value, and a bulk diamond-like carbon at under a tenth. Three carbon films read 0.8 to 1.5 at room temperature, and 0.4 to 0.9 at 100 K.", "cautions": ["Some of these results are doubtful; see the notes after them."], "at_300_k_w_per_m_k": 0.611, "along_x_y_and_z_at_300_k_w_per_m_k": [0.541, 0.683, 0.61], "by_temperature_w_per_m_k": {"100 K": 0.357, "150 K": 0.468, "200 K": 0.536, "250 K": 0.581, "300 K": 0.611, "400 K": 0.649, "500 K": 0.671, "600 K": 0.684}, "notes_on_the_results": {"cautions": ["In this cell, halving or doubling the Gaussian changes the value at 100 K by 12%."]}}, "dielectric_response": {"method": "Perturbation theory in r²SCAN+rVV10 by our DFT code, on a shifted 2×2×2 mesh, with the ions' part from the harmonic modes at Γ. One soft mode can dominate that part in a cell.", "known_error": "These weren't checked against measurements, and defect levels in a quenched cell's gap can inflate them. In 16 cells the electronic constant was a median 7% above that of a method in VASP, and the static one 11%.", "electronic_dielectric_constant": 8.75, "static_dielectric_constant": 11.0, "mean_born_charges_e": {"H": -0.49, "N": -3.03, "Si": 1.0}}, "run_times": ["r²SCAN+rVV10 relaxation, perturbation theory with a field and Allen–Feldman sums in our DFT code (130 atoms): 1,850 s on 16 vCPUs (AMD EPYC)."]}